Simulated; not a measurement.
{"material": "amorphous LaAlO₃", "defect": "interstitial Ti", "method": "These results are calculated by density functional theory, in the hybrid HSE06 unless a key names another functional. The film is modelled by 6 periodic cells, with no surface, which were chosen from 8 for a low energy and a wide gap. First the learned potential PET-MAD-S 1.6 quenched them from the melt at about 60 K/ps, with springs to keep hot anions from pairing. r²SCAN then aged each by keeping whichever of over 100 local disturbances lowered it, and r²SCAN+rVV10 relaxed it to zero stress. Plain r²SCAN then relaxed its atoms once more. Each site is a random hollow of a cell. The film only relaxes about the defect, and isn't melted or annealed with it, so an impurity that was there during growth may be bonded otherwise. The search can move the defect by a bond or more, and to another place at each charge. Our plane-wave PAW DFT code relaxed each charge at fixed volume and spin, first in r²SCAN (500 eV) from distorted starts and from the neighbouring charges' structures, and then in HSE06 (450 eV) from the best of those, at the k-point (¼, ¼, ¼), with Γ too for the band edges. Spin–orbit coupling and zero-point motion are left out. Charged cells have Kumagai and Oba's correction, and vertical levels that of Gake et al., both in our own code, with the film's dielectric constants from perturbation theory in r²SCAN, at Γ in one to three of its cells.", "known_error": "In our tests, mostly on vacancies, H and main-group guests in oxides and nitrides, a site's thermodynamic level in HSE06 moved by 0.05 eV in VASP at the same structures (root mean square), by 0.2 in a cell four times as large, and by 0.2 with 60% more starts, which moved a mean of six sites by 0.1. Most hardly moved, and a few by 1 eV or more. Those starts moved HSE06's vertical levels by 0.4 eV, and formation energies in both HSE06 and r²SCAN by 0.2, apart from two sites in Si₃N₄. Where we compared them, HSE06's gaps of such cells lay from about 1.5 eV under measured ones (SiO₂ and AlN) to about 1 over (Nb₂O₅), so whether a level near an edge is in a real film's gap isn't settled.", "check_against_measurements": "In HSE06, eleven vertical levels in amorphous oxides were 0.9 eV from measured absorption, photoemission and detrapping energies (root mean square), which misses our bar of 0.6, though an absorption also has the attraction that these leave out. The error in a change was 1.2 eV, against 2.1 for predicting none. HSE06's thermodynamic levels in two silicate glasses failed against redox potentials in melts: under 80% of pairs were in order, and changes were worse than predicting none. A melt compensates each charge and these cells don't, and the errors follow the defect's charge, by about 1 eV for each unit.", "definitions": "A level is the Fermi level at which two relaxed charges are equal in energy, whatever barrier lies between them. A vertical level keeps the atoms of its first charge, and has no attraction between electron and hole. Each method's edges are its own highest filled and lowest empty levels of the same cell with nothing added. They can be tail states, and they and the film's own traps can lie on the miscoordinated atoms that a fast quench leaves. U is the level at which a charge gains an electron less that at which it loses one. It is given only at sites where every carrier is on or beside the defect, and the spin on the Ti changes in both steps with no bond between anions made or broken, so its mean needn't be the difference of the mean levels. A carrier counts as spread if under about half of it lies in a sphere of 15 atoms' volume. So small a cell can't hold a shallow, hydrogen-like state. A state with no unpaired electron is spin-restricted. Each method has its own state of each charge, which is the lowest that it found, except that one with a spread carrier has to be 0.7 eV lower to count, and one with a carrier trapped elsewhere 0.5 eV. Charges that weren't tried can be lower, as the film itself can trap further carriers. A bond is any contact within 0.45 Å of the covalent radii's sum that no third atom bridges at over 80°. Formation energies have the Fermi level at the method's own valence edge, and exchange atoms with ω-Ti. They leave out what the glass itself gained, where undoing the defect shows a gain. If the Ti held all the change, its formal valence would be the charge.", "charges_tried": ["+4", "+3", "+2", "+1", "0"], "sites": 6, "levels": [{"charges": "+4/+3", "above_valence_edge_in_hse06_ev": {"mean": 2.64, "standard_deviation": 0.29, "sites": 6}, "below_conduction_edge_in_hse06_ev": {"mean": 2.63, "standard_deviation": 0.34, "sites": 6}, "above_valence_edge_by_site_in_hse06_ev": [2.66, 2.25, 2.6, 2.46, 3.09, 2.78], "above_valence_edge_in_r2scan_ev": {"mean": 2.09, "standard_deviation": 0.29, "sites": 6}}, {"charges": "+3/+2", "above_valence_edge_in_hse06_ev": {"mean": 3.81, "standard_deviation": 0.41, "sites": 6}, "below_conduction_edge_in_hse06_ev": {"mean": 1.46, "standard_deviation": 0.45, "sites": 6}, "above_valence_edge_by_site_in_hse06_ev": [3.95, 3.1, 3.97, 3.68, 4.33, 3.8], "above_valence_edge_in_r2scan_ev": {"mean": 3.03, "standard_deviation": 0.35, "sites": 6}}, {"charges": "+2/+1", "above_valence_edge_in_hse06_ev": {"mean": 4.18, "standard_deviation": 0.19, "sites": 6}, "below_conduction_edge_in_hse06_ev": {"mean": 1.08, "standard_deviation": 0.22, "sites": 6}, "above_valence_edge_by_site_in_hse06_ev": [4.45, 4.1, 3.89, 4.31, 4.19, 4.16], "above_valence_edge_where_all_carriers_are_on_or_beside_the_defect_in_hse06_ev": {"mean": 4.18, "standard_deviation": 0.21, "sites": 5}, "above_valence_edge_in_r2scan_ev": {"mean": 3.36, "standard_deviation": 0.15, "sites": 6}, "notes_on_hse06": ["At 1 of the 6 sites neither charge is the lowest anywhere in the gap.", "At 1 of the 6 sites a carrier lies mainly on the film's atoms beyond the defect's first neighbours at charge +1, in a trap that the film has anyway or that the defect made."]}, {"charges": "+1/0", "above_valence_edge_in_hse06_ev": {"mean": 4.53, "standard_deviation": 0.38, "sites": 6}, "below_conduction_edge_in_hse06_ev": {"mean": 0.74, "standard_deviation": 0.37, "sites": 6}, "above_valence_edge_by_site_in_hse06_ev": [4.31, 4.92, 4.85, 4.31, 3.99, 4.8], "above_valence_edge_where_all_carriers_are_on_or_beside_the_defect_in_hse06_ev": {"mean": 4.72, "standard_deviation": 0.28, "sites": 4}, "above_valence_edge_in_r2scan_ev": {"mean": 3.65, "standard_deviation": 0.36, "sites": 6}, "notes_on_hse06": ["At 1 of the 6 sites a carrier lies mainly on the film's atoms beyond the defect's first neighbours at charge 0, in a trap that the film has anyway or that the defect made.", "At 1 of the 6 sites a carrier lies mainly on the film's atoms beyond the defect's first neighbours at charge +1 and 0, in a trap that the film has anyway or that the defect made."]}, {"charges": "+3/+1", "above_valence_edge_in_hse06_ev": {"mean": 3.99, "standard_deviation": 0.23, "sites": 6}, "below_conduction_edge_in_hse06_ev": {"mean": 1.27, "standard_deviation": 0.28, "sites": 6}, "above_valence_edge_by_site_in_hse06_ev": [4.2, 3.6, 3.93, 3.99, 4.26, 3.98], "above_valence_edge_where_all_carriers_are_on_or_beside_the_defect_in_hse06_ev": {"mean": 3.94, "standard_deviation": 0.22, "sites": 5}, "above_valence_edge_in_r2scan_ev": {"mean": 3.2, "standard_deviation": 0.2, "sites": 6}, "notes_on_hse06": ["At 1 of the 6 sites a carrier lies mainly on the film's atoms beyond the defect's first neighbours at charge +1, in a trap that the film has anyway or that the defect made."]}, {"charges": "+2/0", "above_valence_edge_in_hse06_ev": {"mean": 4.36, "standard_deviation": 0.15, "sites": 6}, "below_conduction_edge_in_hse06_ev": {"mean": 0.91, "standard_deviation": 0.15, "sites": 6}, "above_valence_edge_by_site_in_hse06_ev": [4.38, 4.51, 4.37, 4.31, 4.09, 4.48], "above_valence_edge_where_all_carriers_are_on_or_beside_the_defect_in_hse06_ev": {"mean": 4.42, "standard_deviation": 0.09, "sites": 4}, "above_valence_edge_in_r2scan_ev": {"mean": 3.5, "standard_deviation": 0.16, "sites": 6}, "notes_on_hse06": ["At 2 of the 6 sites a carrier lies mainly on the film's atoms beyond the defect's first neighbours at charge 0, in a trap that the film has anyway or that the defect made."]}, {"charges": "+3/0", "above_valence_edge_in_hse06_ev": {"mean": 4.17, "standard_deviation": 0.09, "sites": 6}, "below_conduction_edge_in_hse06_ev": {"mean": 1.09, "standard_deviation": 0.14, "sites": 6}, "above_valence_edge_by_site_in_hse06_ev": [4.24, 4.04, 4.24, 4.1, 4.17, 4.25], "above_valence_edge_where_all_carriers_are_on_or_beside_the_defect_in_hse06_ev": {"mean": 4.16, "standard_deviation": 0.1, "sites": 4}, "above_valence_edge_in_r2scan_ev": {"mean": 3.35, "standard_deviation": 0.08, "sites": 6}, "notes_on_hse06": ["At 2 of the 6 sites a carrier lies mainly on the film's atoms beyond the defect's first neighbours at charge 0, in a trap that the film has anyway or that the defect made."]}], "vertical_levels": [{"from_charge": "+4", "to_charge": "+3", "above_valence_edge_in_hse06_ev": {"mean": 4.27, "standard_deviation": 0.17, "sites": 6}, "below_conduction_edge_in_hse06_ev": {"mean": 1.0, "standard_deviation": 0.19, "sites": 6}, "above_valence_edge_by_site_in_hse06_ev": [4.3, 4.12, 4.08, 4.45, 4.48, 4.2]}, {"from_charge": "+3", "to_charge": "+4", "above_valence_edge_in_hse06_ev": {"mean": 1.15, "standard_deviation": 0.38, "sites": 6}, "below_conduction_edge_in_hse06_ev": {"mean": 4.12, "standard_deviation": 0.42, "sites": 6}, "above_valence_edge_by_site_in_hse06_ev": [1.19, 0.46, 1.15, 1.14, 1.58, 1.38]}, {"from_charge": "+3", "to_charge": "+2", "above_valence_edge_in_hse06_ev": {"mean": 4.52, "sites": 1}, "below_conduction_edge_in_hse06_ev": {"mean": 0.78, "sites": 1}, "above_valence_edge_by_site_in_hse06_ev": [null, 4.52, null, null, null, null], "notes_on_hse06": ["At 5 of the 6 sites there is no value, as a carrier lay away from the defect, the orbital nearest the gap wasn't the defect's, the changed state wasn't found on it, or a calculation failed. The mean leaves such sites out."]}, {"from_charge": "+2", "to_charge": "+3", "above_valence_edge_in_hse06_ev": {"mean": 2.13, "standard_deviation": 0.35, "sites": 6}, "below_conduction_edge_in_hse06_ev": {"mean": 3.14, "standard_deviation": 0.4, "sites": 6}, "above_valence_edge_by_site_in_hse06_ev": [2.51, 1.5, 2.05, 2.09, 2.36, 2.28]}, {"from_charge": "+2", "to_charge": "+1", "above_valence_edge_in_hse06_ev": {"mean": 5.22, "sites": 1}, "below_conduction_edge_in_hse06_ev": {"mean": 0.07, "sites": 1}, "above_valence_edge_by_site_in_hse06_ev": [null, 5.22, null, null, null, null], "notes_on_hse06": ["At 5 of the 6 sites there is no value, as a carrier lay away from the defect, the orbital nearest the gap wasn't the defect's, the changed state wasn't found on it, or a calculation failed. The mean leaves such sites out."]}, {"from_charge": "+1", "to_charge": "+2", "above_valence_edge_in_hse06_ev": {"mean": 2.81, "standard_deviation": 0.4, "sites": 5}, "below_conduction_edge_in_hse06_ev": {"mean": 2.47, "standard_deviation": 0.42, "sites": 5}, "above_valence_edge_by_site_in_hse06_ev": [2.99, 2.89, 2.11, 3.14, null, 2.9], "notes_on_hse06": ["At 1 of the 6 sites there is no value, as a carrier lay away from the defect, the orbital nearest the gap wasn't the defect's, the changed state wasn't found on it, or a calculation failed. The mean leaves such sites out."]}, {"from_charge": "0", "to_charge": "+1", "above_valence_edge_in_hse06_ev": {"mean": 3.65, "standard_deviation": 0.38, "sites": 4}, "below_conduction_edge_in_hse06_ev": {"mean": 1.64, "standard_deviation": 0.42, "sites": 4}, "above_valence_edge_by_site_in_hse06_ev": [null, 4.07, 3.61, 3.16, null, 3.76], "notes_on_hse06": ["At 2 of the 6 sites there is no value, as a carrier lay away from the defect, the orbital nearest the gap wasn't the defect's, the changed state wasn't found on it, or a calculation failed. The mean leaves such sites out."]}], "u_by_charge_in_hse06_ev": {"+3": {"mean": 1.17, "standard_deviation": 0.19, "sites": 6}, "+2": {"mean": 0.48, "standard_deviation": 0.4, "sites": 5}, "+1": {"mean": 0.61, "standard_deviation": 0.43, "sites": 4}}, "states_in_hse06": [{"charge": "+4", "sites_where_it_is_the_lowest_of_the_charges_tried_somewhere_in_the_gap": 6, "sites_by_unpaired_electrons": {"0": 6}, "bonds_of_the_added_Ti": {"O": {"mean_number": 5.0, "mean_length_angstrom": 1.93}}, "formation_energy_in_r2scan_ev": {"mean": -9.61, "standard_deviation": 0.97, "sites": 6}}, {"charge": "+3", "sites_by_where_its_carriers_lie": {"on or beside the defect": 6}, "sites_where_it_is_the_lowest_of_the_charges_tried_somewhere_in_the_gap": 6, "sites_by_unpaired_electrons": {"1": 6}, "sites_by_element_with_most_spin": {"Ti": 6}, "spin_on_the_added_Ti_where_the_state_has_unpaired_electrons": {"mean": 0.87, "standard_deviation": 0.03, "sites": 6}, "bonds_of_the_added_Ti": {"O": {"mean_number": 5.0, "mean_length_angstrom": 2.03}}, "formation_energy_in_r2scan_ev": {"mean": -7.52, "standard_deviation": 0.72, "sites": 6}}, {"charge": "+2", "sites_by_where_its_carriers_lie": {"on or beside the defect": 6}, "sites_where_it_is_the_lowest_of_the_charges_tried_somewhere_in_the_gap": 4, "sites_by_unpaired_electrons": {"2": 6}, "sites_by_element_with_most_spin": {"Ti": 6}, "spin_on_the_added_Ti_where_the_state_has_unpaired_electrons": {"mean": 1.54, "standard_deviation": 0.11, "sites": 6}, "bonds_of_the_added_Ti": {"O": {"mean_number": 4.8, "mean_length_angstrom": 2.14}}, "formation_energy_in_r2scan_ev": {"mean": -4.48, "standard_deviation": 0.54, "sites": 6}}, {"charge": "+1", "sites_by_where_its_carriers_lie": {"on or beside the defect": 5, "some trapped elsewhere in the film": 1}, "sites_where_it_is_the_lowest_of_the_charges_tried_somewhere_in_the_gap": 3, "sites_by_unpaired_electrons": {"3": 5, "1": 1}, "sites_by_element_with_most_spin": {"Ti": 6}, "the_guests_spin_and_bonds_are_of": "the 5 of these sites with no carrier elsewhere", "spin_on_the_added_Ti_where_the_state_has_unpaired_electrons": {"mean": 1.82, "standard_deviation": 0.5, "sites": 5}, "bonds_of_the_added_Ti": {"O": {"mean_number": 4.4, "mean_length_angstrom": 2.16}}, "formation_energy_in_r2scan_ev": {"mean": -1.13, "standard_deviation": 0.43, "sites": 6}}, {"charge": "0", "sites_by_where_its_carriers_lie": {"on or beside the defect": 4, "some trapped elsewhere in the film": 2}, "sites_where_it_is_the_lowest_of_the_charges_tried_somewhere_in_the_gap": 6, "sites_by_unpaired_electrons": {"2": 4, "0": 1, "4": 1}, "sites_by_element_with_most_spin": {"Ti": 5}, "the_guests_spin_and_bonds_are_of": "the 4 of these sites with no carrier elsewhere", "spin_on_the_added_Ti_where_the_state_has_unpaired_electrons": {"mean": 1.87, "standard_deviation": 0.46, "sites": 3}, "bonds_of_the_added_Ti": {"O": {"mean_number": 4.2, "mean_length_angstrom": 2.15}, "La": {"mean_number": 0.2, "mean_length_angstrom": 3.02}}, "formation_energy_in_r2scan_ev": {"mean": 2.52, "standard_deviation": 0.71, "sites": 6}}], "film": {"cells": 6, "atoms_in_a_cell": {"Al": 21, "La": 21, "O": 63}, "atoms_of_all_its_cells_by_number_of_bonds_in_r2scan": {"Al": {"4": 109, "5": 17}, "La": {"5": 3, "6": 33, "7": 62, "8": 23, "9": 5}, "O": {"3": 127, "4": 239, "5": 12}}, "density_in_r2scan_rvv10_g_per_cm3": 4.96, "static_dielectric_constant_in_r2scan": 16.1, "electronic_dielectric_constant_in_r2scan": 3.51, "gap_in_hse06_ev": 5.27, "gap_in_r2scan_ev": 4.18, "cells_found_to_trap_one_hole_stably_with_nothing_added_in_hse06": "6 of 6", "level_of_that_hole_above_valence_edge_in_hse06_ev": {"mean": 0.91, "standard_deviation": 0.12, "sites": 6}, "cells_found_to_trap_one_electron_stably_with_nothing_added_in_hse06": "6 of 6", "level_of_that_electron_above_valence_edge_in_hse06_ev": {"mean": 4.81, "standard_deviation": 0.15, "sites": 6}}, "run_times": ["a batch of r²SCAN relaxations in our DFT code, 188 runs (105 to 106 atoms): 17 to 1,530 s each on 16 vCPUs (AMD EPYC, Intel Xeon).", "a batch of r²SCAN single points in our DFT code, 6 runs (105 atoms): 11 to 14 s each on 16 vCPUs (AMD EPYC).", "a batch of HSE06 relaxations in our DFT code, 50 runs (105 to 106 atoms): 103 to 3,873 s each on 16 vCPUs (AMD EPYC).", "a batch of HSE06 single points in our DFT code, 12 runs (105 to 106 atoms): 31 to 2,085 s each on 16 vCPUs (AMD EPYC)."]}